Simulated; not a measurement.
{"formula": "CaY2InN", "space_group": "P4/mmm", "property": "relaxed structure and formation energy", "method": {"name": "r²SCAN", "program": "dft", "known_error": "On compounds other than oxides and halides in our tests, it missed measured formation enthalpies by 0.06 eV per atom and volumes by 1.6% on average. Its competing phases and elements may have used any of our builds. Put on one zero, their energies agreed within 0.13 meV per atom in nine of ten, but about one magnetic run in fifty ended in another state."}, "notes": ["A learned potential took the relaxation's first steps, and DFT finished it. No distortion of lower symmetry was looked for, except any that an order of spins or orbitals brings, so the crystal may be unstable against one.", "The hull is built from a list of measured and predicted phases of these elements, in the same method. Most of those were relaxed by a learned potential and then loosely by DFT, which in a few left the potential's cell as it was.", "In our tests the cohesive energies of 22 transition metals missed by 0.4 eV per atom on average, and a compound carries its elements' errors in proportion.", "The states at the Fermi level are averaged over about 0.1 eV.", "Our list of phases has no other structure of this formula, so none was compared."], "caution": "Some of these results are doubtful; see the notes after them.", "structure": {"cell": {"a": 4.829, "c": 4.842}, "sites": [["Ca", "1a", 0, 0, 0], ["Y", "2e", 0, 0.5, 0.5], ["In", "1c", 0.5, 0.5, 0], ["N", "1b", 0, 0, 0.5]], "relaxed_in": "r²SCAN", "before_relaxation": {"source": "a calculated one from the Alexandria database", "space_group": "P4/mmm", "cell": {"a": 4.837, "c": 4.858}, "sites": [["Ca", "1a", 0, 0, 0], ["Y", "2e", 0, 0.5, 0.5], ["In", "1c", 0.5, 0.5, 0], ["N", "1b", 0, 0, 0.5]]}}, "values": {"formation_energy_eV_per_atom": -1.108, "energy_above_hull_meV_per_atom": 13, "cohesive_energy_eV_per_atom": 4.61, "band_gap_eV": 0.0, "states_at_fermi_level_per_eV_per_atom": 0.08, "unenhanced_sommerfeld_coefficient_mJ_per_K2_per_mol_of_atoms": 0.19, "density_g_per_cm3": 5.1, "volume_Å3_per_atom": 22.59, "magnetic_order": "none", "dimensions_of_bonding": 3, "is_polar": false, "nearest_neighbours_Å": {"Y–N": 2.41, "Ca–N": 2.42, "Ca–In": 3.41}, "neighbours": {"Ca": "2 N at 2.42 Å (180° apart), 4 In at 3.41 Å and 8 Y at 3.42 Å", "Y": "2 N at 2.41 Å (180° apart), 4 Y at 3.41 Å, 4 Ca at 3.42 Å and 4 In at 3.42 Å", "In": "4 Ca at 3.41 Å and 8 Y at 3.42 Å [cuboctahedron]", "N": "4 Y at 2.41 Å and 2 Ca at 2.42 Å [NY₄Ca₂ octahedron]"}, "lowest_mixture_of_other_formulas": [{"formula": "Y3InN", "space_group": "Pm-3m", "share_of_atoms": 0.5, "formation_energy_eV_per_atom": -1.178, "structure_is_by_analogy": true}, {"formula": "Ca2In", "space_group": "Pnma", "share_of_atoms": 0.3, "formation_energy_eV_per_atom": -0.468, "structure_is_from": "the Materials Project"}, {"formula": "YN", "space_group": "Fm-3m", "share_of_atoms": 0.2, "formation_energy_eV_per_atom": -1.959, "structure_is_from": "the Materials Project"}], "energy_above_that_mixture_meV_per_atom": 13}, "notes_on_the_results": {"notes": ["The formation energy is relative to fcc Ca, hcp Y (ferromagnetic in r²SCAN, unlike the real metal; the moments lower that metal by about 40 meV per Y atom), tetragonal In and N₂ molecules.", "No lower state came from starting with parallel spins.", "It has no gap, as the valence and conduction bands overlap, by at least 0.30 eV.", "Its bands, in r²SCAN, touch or overlap only slightly, and that functional can close a real gap."]}, "run_times": {"relaxation_and_ground_state": ["The learned potential PET-MAD, first guess at the structure, which DFT may not use (5 atoms): 15 s on 4 vCPUs (AMD EPYC).", "r²SCAN single point, 5 runs (5 atoms): from 5 s (250 k-points, light settings) to 11 s (700 k-points) on 4 vCPUs (AMD EPYC), summing to 41 s.", "r²SCAN relaxation (5 atoms, 320 k-points, 5 steps): 9 s on 4 vCPUs (AMD EPYC).", "r²SCAN single point with band energies, 3 runs (5 atoms, 392 k-points): from 7 s (bands at 13 k-points) to 12 s (bands at 193 k-points) on 4 vCPUs (AMD EPYC), summing to 27 s.", "r²SCAN single point with band energies (5 atoms, 392 k-points, bands at 596 k-points): 8 s on 16 vCPUs (AMD EPYC).", "Together these used 8.3 vCPU-minutes."]}}